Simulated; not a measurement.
{"formula": "BiTeSe4", "space_group": "P2/m", "property": "one free layer's structure and bands, and the energy to peel it off the crystal", "method": {"name": "r²SCAN+rVV10", "program": "dft", "known_error": "In our tests its exfoliation energies lay within the wide scatter of measurements for three crystals and 35% under the one measurement for a fourth, and of gapless layers only graphene has been compared, whose work function it put 0.3 eV too low."}, "notes": ["The layer's values leave out spin–orbit coupling.", "The shortest contact between the crystal's layers is Se–Se.", "The layer was relaxed with about 14 Å of vacuum between its images, keeping its symmetry, and wasn't tested for distortions or unstable vibrations. Its cell is converged to about 0.3% by its stress, with any steps made between relaxations in fixed cells.", "The space group and the ground state are the bulk crystal's, as are the sizes of the errors in the later notes, though their warnings about the method hold for the layer too."], "caution": "Some of these results are doubtful; see the notes after them.", "structure": {"free_layer": {"layer_group_in_its_standard_setting": "p2/m11", "cell": {"a": 3.917, "b": 6.796, "gamma": 90.0}, "columns": ["element", "x", "y", "height_Å"], "atoms": [["Bi", 0.0, 0.0, 0.0], ["Te", 0.5, 0.5, 0.0], ["Se", 0.5, 0.1779, -1.717], ["Se", 0.0, 0.6555, -1.698], ["Se", 0.0, 0.3445, 1.698], ["Se", 0.5, 0.8221, 1.717]], "relaxed_in": "r²SCAN+rVV10"}, "bulk_crystal": {"cell": {"a": 6.545, "b": 3.935, "c": 6.879, "beta": 110.63}, "sites": [["Bi", "1a", 0, 0, 0], ["Te", "1f", 0, 0.5, 0.5], ["Se", "2m", 0.2764, 0, 0.749], ["Se", "2n", 0.2802, 0.5, 0.2722]], "relaxed_in": "r²SCAN+rVV10", "starting_structure": "a calculated one from the Alexandria database"}}, "values": {"exfoliation_energy_meV_per_Å2": 22.2, "exfoliation_energy_meV_per_atom": 100, "exfoliation_energy_from_a_better_stacking_meV_per_Å2": 22.9, "layer_band_gap_eV": 0.0, "layer_states_at_fermi_level_per_eV_per_atom": 0.53, "layer_work_function_eV": 5.86, "layer_magnetic_order": "none", "layer_thickness_between_outermost_nuclei_Å": 3.43, "layer_strain_when_freed_percent": {"least": -1.2, "greatest": -0.5}, "layer_spacing_in_the_crystal_Å": 6.13, "shortest_contact_between_layers_Å": 3.43}, "ground_state": {"method": "r²SCAN+rVV10", "program": "dft", "energy_above_hull_meV_per_atom": 96, "magnetic_order": "none"}, "notes_on_the_results": {"notes": ["By an estimate from runs of rigid layers, the crystal would gain 0.7 meV/Å² by sliding its layers to another stacking."]}, "run_times": {"this_property": ["r²SCAN+rVV10 single point, 7 runs (6 atoms, 1,232 k-points): 14 to 30 s each on 16 vCPUs (AMD EPYC), summing to 2.5 min.", "r²SCAN+rVV10 single point, 2 runs (6 atoms, 112 k-points, cell with vacuum): 26 to 28 s each on 4 vCPUs (AMD EPYC).", "r²SCAN+rVV10 relaxation in a fixed cell, 4 runs (6 atoms, 112 k-points, cell with vacuum): from 12 s (5 steps) to 16 s (4 steps) on 16 vCPUs (AMD EPYC), summing to 56 s.", "r²SCAN+rVV10 single point with band energies (6 atoms, 112 k-points, bands at 148 k-points, cell with vacuum): 18 s on 16 vCPUs (AMD EPYC).", "Together these used 64 vCPU-minutes."]}}